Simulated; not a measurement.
{"property": "adsorption energy", "adsorbate": "SiH3(NiPr2)", "adsorbate_name": "(diisopropylamino)silane", "adsorbate_formula": "C6H17NSi", "surface": "bare Cu(111)", "series": ["Adsorption of the monoaminosilanes on bare Cu(111), changing the amino group", "Adsorption of SiH3(NiPr2) on the close-packed faces of bare metals, changing the metal", "Adsorption of SiH3(NiPr2) on the metals, nitrides and oxides that meet in selective deposition, changing the surface"], "definition": "The energy of the slab with one adsorbate, less those of the relaxed clean slab and the free adsorbate, so that a negative one means binding. It has no zero-point, thermal or spin–orbit term.", "method": "Plane-wave PAW DFT, with a dipole correction and Gaussian smearing of 0.2 eV, extrapolated to none. r²SCAN+rVV10 relaxed the slabs at a cutoff of 570 eV with a shifted 2×2 mesh, and their energies are single points with a shifted 4×4 mesh. rev-vdW-DF2 and vdW-DF2 each relaxed the lowest structure and its references again, with no search of its own (so a looser form may be lower in it) and with the slab scaled to its own lattice, at 510 eV (570 for vdW-DF2). The free adsorbate is in a box, at Γ with 0.01 eV of smearing, relaxed from a conformer that the learned potential OrbMol chose. The DFT code's cutoffs are the middle of a smooth edge, and its single points have its search for lower electronic states. The slab's runs have no spin.", "slab": "The slab was cut from the bulk crystal, with 4 atomic layers. The lowest 2 are held at the bulk's places. Its cell has 64 Cu, and one adsorbate on one side, which is 1.14 per nm².", "search": "The learned potential PET-MAD with D3 and another learned potential proposed poses from 240 starts and 48 further moves. DFT took a few steps in 13 trials, and went on to relax 7. The search was for the whole molecule, and didn't look for its reactions, whose products may lie much lower. Starts were put in contact, so a barrier may lie between the gas and a structure here.", "known_errors": "Against 16 measured energies of NH₃ and small organic molecules on Cu, Ag, Au and Pt, r²SCAN+rVV10 failed our check. It missed them by 0.22 eV on average (31% of their mean), always binding too strongly, and changes between like cases by 0.22 eV (42%). The other methods' errors in the energies were 11% in rev-vdW-DF2, 34% in vdW-DF2 and 55% in RPBE (4 cases). None of those adsorbates had Si. Against the RPA on its own structures, on Cu, Ru, Mo and TiN, r²SCAN+rVV10 bound molecules more strongly by 0.42 eV on average (44%, in 38 cases), and atoms and radicals by 0.45 eV (12%, in 17). rev-vdW-DF2 did so by 21% and 13%. In 70 random cases, two searches that were at least as thorough as this one differed by over 0.05 eV in five (by up to 1.2 eV, or about 50%), and in a sixth only one of them found a minimum with the molecule whole. So a lower structure is missed in a few per cent or more. In 25 cases, 1.3 to 2 times the area moved the energy by 0.02 eV on average (1%), and 0.19 at most. On ten metallic faces two more held layers moved CO's and O's energies by 0.06 eV on average (2%), and by 0.13 at most.", "adsorption_energy_eV": {"r²SCAN+rVV10": -1.21, "rev-vdW-DF2": -0.8, "vdW-DF2": -0.5}, "agreement": "The 3 functionals agree on the sign. They span 0.71 eV, or 59% of r²SCAN+rVV10's value.", "lower_product_from_another_start": {"about": "So in r²SCAN+rVV10 the whole adsorbate is at best metastable. The barrier to this wasn't calculated and may be high, and other products may lie lower.", "binding": "It is split into C6H16NSi (bonded to the surface's Cu) and H (bonded to the surface's Cu). Within the adsorbate 1 Si–H bond opened.", "energy_from_the_same_zero_eV": {"r²SCAN+rVV10": -1.66, "rev-vdW-DF2": -1.2, "vdW-DF2": -0.18}}, "log10_of_the_desorption_rate_per_s": {"about": "Only an estimate, which takes the binding energy for the barrier. Its prefactor of 1e16 per second is assumed, and could be off by two or three powers of ten. Each 0.1 eV of error in the energy is about another, and r²SCAN+rVV10 mostly binds too strongly, so the true rate is probably higher, and may lie outside the range. A reaction may come first.", "150 °C": {"r²SCAN+rVV10": 2, "range_over_the_functionals": [2, 10]}, "300 °C": {"r²SCAN+rVV10": 5, "range_over_the_functionals": [5, 12]}}, "in_r²SCAN+rVV10": {"geometry": {"about": "A bond here is a distance within 0.4 Å of the sum of two covalent radii, or 0.3 Å with H.", "binding": "Its Si is bonded to 2 Cu of the surface; 2 of its H are each bonded to 1 Cu of the surface.", "bonds_to_the_surface": {"adsorbate Si (which had bonds to 3 H and 1 N) to surface Cu": {"ang": [2.34, 2.37], "bond_index_ICOBI": [0.24, 0.22]}, "adsorbate H (which had bonds to 1 Si) to surface Cu": {"ang": [1.61, 1.62], "bond_index_ICOBI": [0.12, 0.12]}}, "height_of_its_lowest_Si_over_the_outermost_Cu_ang": 2.04, "its_most_changed_bonds_free_and_adsorbed_ang": {"Si–H": [[1.495, 1.676], [1.484, 1.662], [1.485, 1.492]], "Si–N": [[1.715, 1.743]], "C–N": [[1.471, 1.486], [1.469, 1.479]]}, "largest_move_in_the_slab_but_for_H_ang": {"Cu": 0.08}, "shortest_distance_to_its_periodic_images_ang": 4.38}, "parts_of_the_energy_eV": {"straining_the_slab": 0.06, "straining_the_adsorbate": 1.29, "between_its_periodic_images_without_the_slab": -0.02, "joining_the_two_in_those_shapes": -2.54}, "rVV10's_term_within_the_whole_eV": -0.71, "bader_charges_e": {"net_on_the_adsorbate's_atoms": -0.07, "at_its_closest_bonds_before_and_after": {"adsorbate Si (which had bonds to 3 H and 1 N)": [2.9, 2.48], "adsorbate H (which had bonds to 1 Si)": [-0.71, -0.53], "surface Cu": [-0.03, -0.01]}}, "dipole_of_the_free_adsorbate_debye": 1.41, "work_function_clean_and_covered_eV": [4.93, 3.75], "d_band_centre_of_the_clean_site_from_the_fermi_level_eV": {"Cu": -2.61}, "other_relaxed_structures": [{"binding": "Its Si is bonded to 2 Cu of the surface; 2 of its H are each bonded to 1 Cu of the surface.", "closest_bonds": ["adsorbate Si (which had bonds to 3 H and 1 N) to surface Cu, 2.39 Å", "adsorbate H (which had bonds to 1 Si) to surface Cu, 1.61 Å"], "energy_from_the_same_zero_eV": -1.15}], "structure": {"about": "In Å, from the slab's nearest atom, with z along the outward normal.", "cell_ang": [[10.07, 0.0, 0.0], [-5.035, 8.721, 0.0], [0.0, 0.0, 27.0]], "adsorbate": ["Si 0.71 1.04 1.98", "H -0.20 -0.31 1.57", "H 1.51 2.45 1.61", "H -0.34 1.66 2.84", "C 0.96 -1.51 4.36", "C 1.83 -1.24 3.14", "C 3.17 -1.96 3.23", "N 1.97 0.20 2.85", "C 2.83 0.94 3.81", "C 4.10 1.46 3.14", "C 2.10 2.07 4.54", "H 1.41 -1.09 5.27", "H -0.03 -1.06 4.24", "H 0.83 -2.58 4.52", "H 1.31 -1.67 2.26", "H 3.73 -1.70 4.13", "H 3.79 -1.73 2.36", "H 3.00 -3.04 3.25", "H 3.13 0.22 4.57", "H 3.87 2.22 2.39", "H 4.64 0.65 2.64", "H 4.77 1.92 3.88", "H 1.20 1.71 5.03", "H 2.76 2.50 5.30", "H 1.82 2.88 3.86"], "nearest_atoms_of_the_slab": ["Cu 0.00 0.00 0.00", "Cu 1.29 2.23 0.02", "Cu 1.29 -2.19 -0.09", "Cu 3.81 -2.16 -0.06", "Cu 3.83 2.21 -0.08", "Cu -1.25 -2.17 -0.06", "Cu 2.55 4.40 -0.06", "Cu 5.07 0.02 -0.07", "Cu -2.53 0.02 -0.07", "Cu 2.57 0.01 -0.03", "Cu 0.01 4.41 -0.07", "Cu -1.26 2.23 -0.07", "Cu 6.32 2.21 -0.07", "Cu 5.06 4.39 -0.07", "Cu 6.32 -2.16 -0.05", "Cu 2.54 -4.34 -0.07", "Cu 0.03 -1.43 -2.08", "Cu 2.55 2.92 -2.08"]}}, "as_the_other_functionals_relaxed_it": {"rev-vdW-DF2": {"lattice_longer_by_percent": 1.3, "bond_from_its_Si_to_Cu_ang": 2.4}, "vdW-DF2": {"lattice_longer_by_percent": 5.4, "binding": "No atom of it is within bonding distance of the surface, and it has no ordinary hydrogen bond.", "distance_from_its_H_to_Cu_ang": 2.66}}, "orbital_levels_from_the_vacuum_eV": {"about": "An empty level within 1.2 eV of the vacuum is left out.", "r²SCAN+rVV10": {"free_adsorbate": {"highest_filled": -5.15}}}, "runs_below": "They are those on the slab with its adsorbate, and any that ran out of memory. The references' had like inputs, and are left out with their warnings. The first steps were stopped after six on purpose, which the DFT code can call a failure.", "run_times": ["relaxations with a learned potential, and not DFT (89 atoms): 15 s on one shared H100.", "search for poses with the learned potential PET-MAD-S 1.6.0 and D3 (89 atoms): 1,394 s on 16 vCPUs (AMD EPYC).", "r²SCAN+rVV10 first steps from several poses in the DFT code, 4 runs (89 atoms): 523 to 1,087 s each on 8 vCPUs (AMD EPYC).", "r²SCAN+rVV10 relaxation, 6 runs (89 atoms): 205 to 934 s each on 8 vCPUs (AMD EPYC).", "r²SCAN+rVV10 single point, 3 runs (89 atoms): 320 to 652 s each on 16 vCPUs (AMD EPYC).", "rev-vdW-DF2 relaxation, 2 runs (89 atoms): 319 to 506 s each on 8 vCPUs (AMD EPYC, Intel Xeon).", "rev-vdW-DF2 single point, 2 runs (89 atoms): 76 to 102 s each on 16 vCPUs (AMD EPYC).", "vdW-DF2 relaxation, 2 runs (89 atoms): 607 to 757 s each on 8 vCPUs (AMD EPYC).", "vdW-DF2 single point, 2 runs (89 atoms): 93 to 125 s each on 16 vCPUs (AMD EPYC)."]}